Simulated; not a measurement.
{"material": "amorphous Si₈₄Na₁₆ oxide", "nominal_atomic_percent": {"Na": 5.8, "O": 63.77, "Si": 30.43}, "how_its_cells_were_made": "The learned potential PET-MAD-S 1.6 cooled 6 melts of about 102 atoms (starting temperature 4300 to 4500 K) at 94 to 98 K/ps, with its pressure corrected to DFT's, to 45% of their starting temperature, and then to 300 K in a few ps. VASP, in r²SCAN+rVV10 without spin, then relaxed each glass's atoms and volume at 0 K. Springs kept the hot anions from pairing. So fast a quench leaves more disorder than a real glass has, and the composition may really crystallise or unmix.", "cell": "Number 2 of 6. One cell's values scatter about the glass's.", "atoms_in_the_cell": {"Na": 6, "O": 65, "Si": 31}, "structure": {"method": "A learned potential's quench, last relaxed in r²SCAN+rVV10 by our DFT code.", "cubic_cell_side_angstrom": 11.645, "positions_angstrom": {"Na": [[7.79, 8.7, 4.94], [0.45, 4.29, 1.05], [1.62, 2.41, 3.35], [9.16, 5.59, 0.72], [11.25, 11.57, 9.11], [10.35, 6.26, 5.49]], "O": [[7.62, 11.21, 4.69], [7.85, 9.6, 9.49], [1.31, 11.44, 1.43], [10.63, 3.39, 5.86], [4.27, 3.01, 3.3], [4.84, 5.47, 2.43], [3.47, 9.24, 4.46], [6.58, 7.24, 1.23], [6.91, 7.69, 7.83], [6.82, 4.98, 8.01], [9.77, 1.98, 3.73], [7.4, 6.27, 5.79], [7.89, 11.37, 11.53], [11.06, 0.27, 11.2], [2.68, 2.22, 7.44], [4.49, 0.4, 7.8], [3.19, 6.7, 4.7], [0.08, 10.68, 5.48], [8.57, 1.72, 6.01], [2.53, 9.32, 0.29], [11.08, 5.85, 11.43], [9.31, 7.53, 8.88], [8.58, 4.14, 4.76], [3.64, 10.59, 2.3], [1.88, 6.83, 11.62], [6.99, 7.27, 10.37], [11.34, 6.51, 7.57], [6.34, 1.84, 0.31], [9.98, 8.53, 5.34], [6.46, 2.24, 8.34], [1.62, 1.87, 11.55], [4.72, 2.32, 5.86], [7.35, 5.92, 3.23], [9.95, 4.03, 2.01], [5.05, 11.38, 4.27], [4.48, 3.65, 0.79], [11.4, 1.69, 7.9], [6.8, 0.04, 2.2], [3.54, 0.06, 0.02], [6.06, 9.49, 11.39], [9.39, 10.84, 6.57], [11.05, 9.22, 7.67], [5.97, 4.32, 4.83], [6.13, 11.56, 9.66], [6.03, 3.9, 10.3], [11.43, 1.88, 1.74], [3.28, 4.4, 5.85], [2.31, 4.32, 2.25], [4.41, 7.46, 11.51], [2.36, 11.64, 4.38], [6.54, 1.88, 4.03], [4.12, 2.17, 10.38], [4.9, 6.41, 6.7], [0.89, 4.11, 7.19], [1.24, 5.51, 9.47], [0.16, 7.86, 9.79], [0.89, 1.72, 5.53], [4.51, 3.92, 8.07], [2.08, 11.36, 6.95], [3.12, 7.69, 2.23], [5.4, 7.71, 3.57], [2.27, 6.37, 7.19], [8.74, 1.71, 1.37], [6.99, 11.62, 7.17], [2.34, 0.51, 9.41]], "Si": [[8.19, 0.15, 6.12], [7.47, 0.87, 0.95], [7.35, 5.11, 4.63], [2.91, 0.69, 7.92], [10.87, 7.82, 8.48], [2.87, 1.22, 10.76], [9.39, 2.76, 5.07], [0.4, 0.89, 0.56], [1.27, 0.12, 5.61], [3.42, 6.0, 6.13], [2.98, 7.8, 0.6], [6.49, 0.28, 3.76], [3.85, 4.17, 2.18], [3.77, 3.21, 6.82], [6.01, 0.67, 8.24], [5.97, 7.87, 11.51], [2.7, 10.75, 1.01], [1.02, 5.56, 7.88], [5.99, 3.75, 8.69], [0.61, 6.5, 10.64], [5.27, 2.86, 11.31], [7.8, 8.02, 9.15], [3.61, 10.74, 3.89], [3.76, 7.83, 3.7], [10.55, 9.74, 6.17], [6.99, 10.51, 10.52], [0.16, 2.67, 6.78], [5.35, 2.87, 4.48], [6.45, 6.3, 7.13], [9.94, 2.48, 2.16], [6.0, 6.55, 2.57]]}}, "density": {"method": "The volume that VASP's r²SCAN+rVV10 gave after the learned potential's quench.", "known_error": "It was 4% from the measured density (root mean square) in 45 oxide glasses and dense films.", "g_per_cm3": 2.15}, "thermal_conductivity": {"method": "Calculated by the harmonic theory of Allen and Feldman, in r²SCAN+rVV10 without spin, by our plane-wave PAW DFT code. That relaxed the cell's atoms again at its volume, to 0.003 eV/Å, and found its force constants by perturbation theory, at 500 eV and Γ. They were interpolated to 4×4×4 wavevectors, with the long-ranged forces of the Born charges. A mode's diffusivity sums its couplings to the others by the heat flux, and we gave that sum's delta function a Gaussian's standard deviation of 1.4 meV, which is four spacings of the lower half of the modes. The modes have Bose–Einstein statistics, and the structure is frozen at every temperature. Anharmonicity, the long free paths of sound waves, any electrons' heat and a film's interfaces are left out.", "known_error": "It usually reads low, and it failed its check on films. For about 55 bulk oxide glasses at room temperature, it gave a median 0.8 of the measured value, and 0.65 to 1.1 for eight in ten. About a quarter of those were measured as diffusivities, which we multiplied by our own heat capacities. For 19 oxide and nitride films the median was 0.8 too, but that range was 0.5 to 1.6, and it predicted the changes between one laboratory's films no better than assuming none. In–Zn and In–Ga–Zn oxides read 0.45 to 0.75, and no oxide of Hf or Zr could be checked. Other temperatures are nearly unchecked, and the cold values can be much lower still, as Si₃N₄'s was at 100 K.", "at_300_k_w_per_m_k": 0.898, "along_x_y_and_z_at_300_k_w_per_m_k": [0.911, 0.76, 1.02], "by_temperature_w_per_m_k": {"100 K": 0.462, "150 K": 0.633, "200 K": 0.751, "250 K": 0.835, "300 K": 0.898, "400 K": 0.984, "500 K": 1.04, "600 K": 1.07}}, "dielectric_response": {"method": "Perturbation theory in r²SCAN+rVV10 by our DFT code, on a shifted 2×2×2 mesh, with the ions' part from the harmonic modes at Γ. One soft mode can dominate that part in a cell.", "known_error": "These weren't themselves checked against measurements. In 356 oxide cells both constants were a median 2% above those of a method in VASP, whose static constant erred by about 25% against measured oxides. That one was 1.6 to 1.8 times too high for five of nine films with much La or Zr, and only 0.4 to 0.6 of the four highest measured constants, those of Nb₂O₅, SrTa₂O₆, LaLuO₃ and a bismuth borate.", "electronic_dielectric_constant": 2.1, "static_dielectric_constant": 4.63, "mean_born_charges_e": {"Na": 1.09, "O": -1.6, "Si": 3.14}}, "run_times": ["r²SCAN+rVV10 relaxation, perturbation theory with a field and Allen–Feldman sums in our DFT code (102 atoms): 518 s on 16 vCPUs (AMD EPYC)."]}